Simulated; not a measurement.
{"formula": "FeTe2", "space_group": "Pnnm", "property": "self-trapping of a carrier as a small polaron", "of": {"carrier": "electron"}, "method": {"name": "r²SCAN supercell at one k-point, searched from several distortions in PBEsol, with the carrier's self-interaction avoided by taking its energy from an orbital of the distorted, neutral cell and its forces from a run with a twentieth of it", "program": "VASP 6.6.1, with our DFT code for the permittivities", "known_error": "In 34 cases in oxides and halides, of which only three were free holes, it agreed with measurement on whether a carrier traps itself."}, "notes": ["A starting distortion around a single atom was calculated for Fe, and for no other element. The ions of Fe are kept low-spin, and the method hasn't been tested on them.", "The values leave out spin–orbit coupling."], "caution": "The crystal's structure or ground state is in some doubt; see the notes after the results.", "structure": {"cell": {"a": 5.246, "b": 6.246, "c": 3.88}, "sites": [["Fe", "2a", 0, 0, 0], ["Te", "4g", 0.2241, 0.363, 0]], "relaxed_in": "r²SCAN", "starting_structure": "a calculated one from the Materials Project"}, "values": {"trapping_energy_eV": 0.0}, "ground_state": {"method": "r²SCAN", "program": "our DFT code", "energy_above_hull_meV_per_atom": 25, "magnetic_order": "none"}, "notes_on_the_results": {"notes": ["The supercell has 48 atoms, and its images lie 10.5 Å apart. In that cell, at one mean-value k-point, away from Γ, VASP relaxed two starting distortions with PBEsol, in which none bound the electron, and then the likeliest of them with r²SCAN. In r²SCAN, at that k-point, the undistorted cell's lowest empty orbital is 84% on Fe and 16% on Te, counting only what lies within spheres about the atoms, which would miss much of it if it is s-like.", "No self-trapped electron was found. From the likeliest starting structure it spread too far to count as localised in both functionals, even when the forces that it exerts on the atoms were artificially increased. So the trapping energy is given as 0. A large polaron, wider than the cell, isn't ruled out.", "The remaining notes are on the crystal's structure and ground state.", "In r²SCAN, a gap as narrow as this crystal's is often half the real one, or less."]}, "run_times": {"this_property": ["Our DFT code, r²SCAN single point (6 atoms, 72 k-points): 6 s on 4 vCPUs (AMD EPYC).", "Our DFT code, r²SCAN DFPT Γ-point phonons, permittivity and Born charges with their ground state (6 atoms, 200 k-points, further k-points of its own for the field's response): 41 s on 16 vCPUs (AMD EPYC)."]}}